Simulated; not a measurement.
{"series": "Guests making the same hops into vacancies of amorphous W₄N, in which only the guest changes", "guest": "Mo", "host": "amorphous W₄N", "what": "One Mo atom on a site of W, hopping into a vacancy of that site's element beside it. A real glass needn't diffuse by vacancies, which can close up, above all when it's warm.", "method": "Plane-wave PAW DFT in our DFT code, in neutral cells at the host's own lattice, with a Gaussian smearing of 0.1 eV and no vibrational terms. r²SCAN relaxed the atoms to about 0.025 eV/Å, and ran climbing-image elastic bands to 0.06, at the one k-point (¼, ¼, ¼) and without the program's default test that a top has only one unstable direction. Its energies are single points with a search for lower electronic states, on a shifted 2×2×2 mesh, with a smooth cutoff centred on 510 eV, and are extrapolated to no smearing. PBEsol and RPBE have the same structures, scaled to the host's volume in that functional, with no relaxation or search of their own, so a very low barrier can come out negative. They start from r²SCAN's state, or for a foreign guest from V to Ni afresh, with a moment on it.", "search": "The learned potential PET-MAD-S 1.6 tried 24 random vacancies, each with up to three of its nearest like atoms. 24 stayed open at both ends of a hop with a barrier, and each took its easiest such hop. r²SCAN ran 12 of them for the host's own atom, and these are among those that it confirmed. So they aren't a fair sample of all its sites, and probably favour that atom over a guest. A guest starts from that atom's band. The potential also relaxed three bowed paths for it, and r²SCAN ran the lowest that went another way, if that was about as low. Other neighbours' hops, and the vacancy's way back round the guest, weren't tried.", "definitions": "The substitution energy is that of exchanging a host atom for the guest, with both elements as reservoirs. It and the binding count from any lower state to which the host relaxed once its atom was put back (host_settled_by_eV). A vacancy's formation energy is against its own element too. The binding is positive where the guest makes the vacancy cheaper to form. The barrier is the path's top over its start. The activation over the host's own atom is the guest's barrier, less that atom's on the same hop and less the binding. An element's reference is its crystal, relaxed in each functional: body-centred cubic Mo; body-centred cubic W. A rate is (kT/h) exp(−barrier/kT), with that prefactor assumed, for a guest that is already at the start. It ignores the hop back, and so is no rate of diffusion. Neighbours lie within 0.45 Å of the sum of the two covalent radii. Charges and volumes are Bader's, and are null where the program warned of unstable basins at or beside the guest, and for Be, whose charges proved erratic. Moments are Hirshfeld's, and in a host that is otherwise no magnet a small one on the cell alone may be an artefact. atoms_near lists those within 3.6 Å of the guest, by their x, y and z from it in Å. band is at the one k-point, and gives each image's distance of the guest from its start in Å, and its energy in eV. Of the other bands, an unfinished one was usually stopped as too high, so its top is no saddle, and one to no well ends under 0.05 eV below its top. band's_warnings are the program's own codes. estimated_change_at_a_relaxed_volume_eV comes from the pressures and the bulk modulus, and isn't included in any value.", "lab_check": "This sort of host hasn't been checked. In metallic glasses, changes between guests in the main method's mean activation over the host's own atom missed those in measured activation energies of diffusion by 105% of their size.", "known_errors": "Sites differ, and one guest's barriers in one host scatter by a median 60% of their mean. A missed path leaves a barrier too high. Twice as many bowed paths from another seed moved 48 barriers by a mean of 0.000 eV (0.0% of their mean size). Going from the one k-point to the mesh moved 1309 barriers of voids and vacancies by a mean of 0.05 eV (5% of their mean size), and a 3×3×3 mesh then moved 16 voids' barriers by a mean of 0.02 eV (1% of their mean size). VASP's r²SCAN, on the same structures, differed from 23 barriers by a mean of 0.005 eV (0.5% of their mean size). The test of a top's order left 13 voids' barriers unchanged, 12 of them in metallic glasses. Three more, in trial cells of nitrides, gave no comparison, as the repeat found a lower start. No larger cell was tried.", "the_host": {"cells": "3 periodic cells with no surface, chosen from four or five for a low energy and no strong Bragg peak, though so small a cell can be partly ordered or demixed. Learned potentials quenched them from the melt (NEP89, under 1 GPa, at about 200 and 600 K/ps; PET-MAD-S 1.6 at about 1000 K/ps), with springs to keep hot anions from pairing. The learned PET-MAD-S 1.6 annealed each briefly and kept whichever of 550 or more local disturbances, swaps of unlike atoms among them, lowered it, and r²SCAN relaxed it to about zero stress. Such a glass can still settle further, and a deposited film can be more porous, less pure or crystalline.", "atoms_in_a_cell": {"N": 20, "W": 80}, "in_r²SCAN_without_spin": {"density_g_cm3": 17.42, "one_cell's_rough_bulk_modulus_GPa": 300, "states_at_the_Fermi_level_per_eV_and_atom": 0.53, "mean_Bader_charges_e": {"N": -1.56, "W": 0.39}}}, "over_the_hops": {"on_W_sites": {"substitution_energy_eV": {"count": 4, "mean": {"r²SCAN": -0.13, "PBEsol": -0.11, "RPBE": -0.11}, "r²SCAN's_range": [-0.23, 0.03], "r²SCAN's_standard_error": 0.06, "methods'_agreement_beyond_0.05_eV": {"on_each_member's_sign": {"agree": 3, "disagree": 0, "too_close_to_tell": 1}, "on_each_pair's_order": {"agree": 5, "disagree": 0, "too_close_to_tell": 1}}}, "binding_to_the_vacancy_eV": {"count": 4, "mean": {"r²SCAN": 0.01, "PBEsol": 0.03, "RPBE": 0.02}, "r²SCAN's_range": [-0.03, 0.08], "r²SCAN's_standard_error": 0.02, "methods'_agreement_beyond_0.05_eV": {"on_each_member's_sign": {"agree": 1, "disagree": 0, "too_close_to_tell": 3}, "on_each_pair's_order": {"agree": 1, "disagree": 0, "too_close_to_tell": 5}}}, "barrier_eV": {"count": 4, "mean": {"r²SCAN": 0.64, "PBEsol": 0.56, "RPBE": 0.6}, "r²SCAN's_range": [0.21, 1.26], "r²SCAN's_standard_error": 0.22, "methods'_agreement_beyond_0.05_eV": {"on_each_member's_sign": {"agree": 4, "disagree": 0}, "on_each_pair's_order": {"agree": 5, "disagree": 0, "too_close_to_tell": 1}}}, "activation_over_the_host's_own_atom_eV": {"count": 4, "mean": {"r²SCAN": -0.17, "PBEsol": -0.14, "RPBE": -0.16}, "r²SCAN's_range": [-0.23, -0.04], "r²SCAN's_standard_error": 0.04, "methods'_agreement_beyond_0.05_eV": {"on_each_member's_sign": {"agree": 3, "disagree": 0, "too_close_to_tell": 1}, "on_each_pair's_order": {"agree": 3, "disagree": 0, "too_close_to_tell": 3}}}}}, "hops": [{"hop": 1, "cell": 1, "between_sites_of": "W", "barrier_eV": {"r²SCAN": 1.26, "PBEsol": 1.17, "RPBE": 1.18}, "end_over_start_eV": {"r²SCAN": -0.41, "PBEsol": -0.46, "RPBE": -0.42}, "substitution_energy_eV": {"r²SCAN": 0.03, "PBEsol": 0.02, "RPBE": 0.03}, "binding_to_the_vacancy_eV": {"r²SCAN": 0.0, "PBEsol": -0.01, "RPBE": -0.01}, "activation_over_the_host's_own_atom_eV": {"r²SCAN": -0.23, "PBEsol": -0.19, "RPBE": -0.2}, "barrier_of_the_host's_own_atom_eV": {"r²SCAN": 1.49, "PBEsol": 1.36, "RPBE": 1.4}, "vacancy's_formation_energy_with_no_guest_eV": {"r²SCAN": 2.78, "PBEsol": 2.84, "RPBE": 2.61}, "log10_of_the_hop's_rate_per_s": {"100 °C": {"r²SCAN": -4.1, "PBEsol": -2.9, "RPBE": -3.1, "spread": 1.2}, "400 °C": {"r²SCAN": 3.7, "PBEsol": 4.4, "RPBE": 4.3, "spread": 0.7}}, "in_r²SCAN": {"with_no_vacancy": {"distance_from_the_site_Å": 0.0, "neighbours": {"W": {"count": 12, "shortest_Å": 2.6, "mean_Å": 2.82}}, "charge_e": 0.13, "volume_Å³": 14.5, "moment_μB": 0.0}, "at_the_start": {"neighbours": {"W": {"count": 11, "shortest_Å": 2.58, "mean_Å": 2.82}}, "charge_e": 0.16, "volume_Å³": 15.4, "moment_μB": 0.0, "atoms_near": "W -1.48 -1.50 1.49; W 2.59 0.17 0.61; W 1.43 1.54 -1.64; W -1.04 2.36 -0.87; W -0.71 -0.13 -2.63; W -2.72 -0.28 -0.64; W 0.45 0.22 2.77; W 1.90 -1.52 -1.56; W -0.71 -2.56 -1.21; W 0.99 2.52 1.18; W 1.68 -2.02 1.89"}, "at_the_top": {"neighbours": {"W": {"count": 12, "shortest_Å": 2.56, "mean_Å": 3.05}}, "charge_e": 0.29, "volume_Å³": 16.3, "moment_μB": 0.0, "atoms_near": "W -0.39 2.02 -1.52; W -0.94 -2.16 1.03; W -2.27 -0.88 -1.15; W 1.63 2.04 0.81; W 1.23 -0.37 2.42; W 1.98 0.96 -2.00; W -0.17 -0.66 -2.94; W 3.01 -0.34 0.18; W -0.19 -3.10 -1.63; W -3.10 1.67 -0.27; W -0.84 3.36 0.94"}, "moving_most_across_the_top": "the guest", "at_the_end": {"neighbours": {"W": {"count": 11, "shortest_Å": 2.64, "mean_Å": 2.81}}, "charge_e": 0.09, "volume_Å³": 15.5, "moment_μB": 0.0}, "jump_Å": 2.29, "neighbours_left_behind": 6, "other_atoms_that_moved_over_1_Å": [], "band": [[0.0, 0.0], [0.0, 0.07], [0.3, 0.38], [0.9, 1.17], [1.5, 0.73], [2.2, -0.12], [2.3, -0.38]], "moved_with_spin": false, "rise_in_the_cell's_pressure_from_start_to_top_GPa": -0.35, "estimated_change_at_a_relaxed_volume_eV": {"barrier": -0.02}}}, {"hop": 2, "cell": 1, "between_sites_of": "W", "barrier_eV": {"r²SCAN": 0.57, "PBEsol": 0.44, "RPBE": 0.51}, "end_over_start_eV": {"r²SCAN": -0.84, "PBEsol": -0.87, "RPBE": -0.89}, "substitution_energy_eV": {"r²SCAN": -0.21, "PBEsol": -0.19, "RPBE": -0.2}, "binding_to_the_vacancy_eV": {"r²SCAN": 0.08, "PBEsol": 0.06, "RPBE": 0.06}, "activation_over_the_host's_own_atom_eV": {"r²SCAN": -0.23, "PBEsol": -0.16, "RPBE": -0.19}, "barrier_of_the_host's_own_atom_eV": {"r²SCAN": 0.72, "PBEsol": 0.54, "RPBE": 0.64}, "vacancy's_formation_energy_with_no_guest_eV": {"r²SCAN": 2.78, "PBEsol": 2.98, "RPBE": 2.64}, "log10_of_the_hop's_rate_per_s": {"100 °C": {"r²SCAN": 5.2, "PBEsol": 7.0, "RPBE": 6.0, "spread": 1.8}, "400 °C": {"r²SCAN": 8.9, "PBEsol": 9.9, "RPBE": 9.3, "spread": 1.0}}, "in_r²SCAN": {"with_no_vacancy": {"distance_from_the_site_Å": 0.0, "neighbours": {"N": {"count": 2, "shortest_Å": 2.08, "mean_Å": 2.11}, "W": {"count": 12, "shortest_Å": 2.65, "mean_Å": 2.96}}, "charge_e": 0.58, "volume_Å³": 14.2, "moment_μB": 0.0}, "at_the_start": {"neighbours": {"N": {"count": 2, "shortest_Å": 2.13, "mean_Å": 2.13}, "W": {"count": 11, "shortest_Å": 2.63, "mean_Å": 2.99}}, "charge_e": 0.62, "volume_Å³": 15.4, "moment_μB": 0.0, "atoms_near": "N 0.34 -2.06 -0.42; N 1.00 1.03 -1.58; W -0.60 0.37 2.53; W -0.61 2.31 -1.23; W -1.79 -2.04 0.00; W 0.65 2.47 1.26; W 0.35 -2.23 1.76; W -2.54 0.14 -1.51; W 0.03 0.10 -3.13; W 2.38 -2.04 -0.31; W -2.43 1.86 0.96; W 2.86 0.33 -1.68; W -0.83 -2.17 -2.40"}, "at_the_top": {"neighbours": {"N": {"count": 2, "shortest_Å": 2.15, "mean_Å": 2.36}, "W": {"count": 10, "shortest_Å": 2.52, "mean_Å": 3.08}}, "charge_e": 0.52, "volume_Å³": 16.7, "moment_μB": 0.0, "atoms_near": "N 0.39 0.70 -2.00; W 0.10 2.38 0.81; N -0.45 -2.40 -0.79; W -1.37 0.09 2.20; W -1.19 1.95 -1.66; W -0.37 -2.57 1.32; W 1.63 -2.46 -0.80; W 2.22 -0.02 -2.13; W -2.49 -1.99 -0.24; W -3.13 1.40 0.46; W 0.88 -0.92 3.34"}, "moving_most_across_the_top": "the guest", "at_the_end": {"neighbours": {"W": {"count": 12, "shortest_Å": 2.65, "mean_Å": 2.95}}, "charge_e": 0.27, "volume_Å³": 16.6, "moment_μB": 0.0}, "jump_Å": 2.44, "neighbours_left_behind": 8, "other_atoms_that_moved_over_1_Å": [], "band": [[0.0, 0.0], [0.2, 0.02], [0.8, 0.49], [1.6, -0.17], [2.0, -0.54], [2.2, -0.78], [2.4, -0.81], [2.2, -0.79], [2.4, -0.79], [2.5, -0.8], [2.4, -0.84]], "band's_warnings": ["neb_end_point"], "moved_with_spin": false, "rise_in_the_cell's_pressure_from_start_to_top_GPa": -0.67, "estimated_change_at_a_relaxed_volume_eV": {"barrier": -0.03}}}, {"hop": 3, "cell": 2, "between_sites_of": "W", "barrier_eV": {"r²SCAN": 0.21, "PBEsol": 0.17, "RPBE": 0.2}, "end_over_start_eV": {"r²SCAN": -1.26, "PBEsol": -1.12, "RPBE": -1.12}, "substitution_energy_eV": {"r²SCAN": -0.09, "PBEsol": -0.07, "RPBE": -0.08}, "binding_to_the_vacancy_eV": {"r²SCAN": 0.01, "PBEsol": 0.01, "RPBE": 0.01}, "activation_over_the_host's_own_atom_eV": {"r²SCAN": -0.19, "PBEsol": -0.14, "RPBE": -0.18}, "barrier_of_the_host's_own_atom_eV": {"r²SCAN": 0.39, "PBEsol": 0.3, "RPBE": 0.37}, "vacancy's_formation_energy_with_no_guest_eV": {"r²SCAN": 1.91, "PBEsol": 2.06, "RPBE": 1.84}, "log10_of_the_hop's_rate_per_s": {"100 °C": {"r²SCAN": 10.1, "PBEsol": 10.6, "RPBE": 10.2, "spread": 0.5}, "400 °C": {"r²SCAN": 11.6, "PBEsol": 11.8, "RPBE": 11.6, "spread": 0.2}}, "in_r²SCAN": {"with_no_vacancy": {"distance_from_the_site_Å": 0.0, "neighbours": {"W": {"count": 12, "shortest_Å": 2.57, "mean_Å": 2.88}}, "charge_e": 0.16, "volume_Å³": 15.3, "moment_μB": 0.0}, "at_the_start": {"neighbours": {"W": {"count": 10, "shortest_Å": 2.7, "mean_Å": 2.86}}, "charge_e": 0.23, "volume_Å³": 17.3, "moment_μB": 0.0, "atoms_near": "W -0.28 -2.25 -1.47; W 1.40 2.11 0.95; W 0.89 -0.64 2.51; W 1.77 1.32 -1.66; W -1.04 0.71 -2.47; W -1.50 -2.18 1.17; W 1.38 -2.54 0.71; W 2.97 -0.23 0.47; W -2.79 -0.88 -0.79; W -0.85 2.77 -0.89; N 2.71 -1.95 -0.67"}, "at_the_top": {"neighbours": {"W": {"count": 15, "shortest_Å": 2.53, "mean_Å": 3.2}}, "charge_e": 0.34, "volume_Å³": 17.6, "moment_μB": 0.0, "atoms_near": "W 1.35 -0.95 1.92; W 1.87 1.81 0.30; W -1.10 -2.57 0.51; W -0.43 2.48 -1.56; W -2.39 -1.24 -1.44; W -0.61 0.39 -3.06; W 0.11 -2.46 -2.04; W 2.18 0.98 -2.25; W -0.46 3.21 0.88; W 1.76 -2.86 0.11; W 3.37 -0.55 -0.17; W 0.99 1.73 2.82; N -3.45 0.43 -0.48; W -1.79 1.24 2.83; W -2.82 2.16 0.51; W -3.30 -0.59 1.30"}, "moving_most_across_the_top": "the guest", "at_the_end": {"neighbours": {"W": {"count": 13, "shortest_Å": 2.55, "mean_Å": 2.9}}, "charge_e": 0.21, "volume_Å³": 14.9, "moment_μB": 0.0}, "jump_Å": 2.1, "neighbours_left_behind": 4, "other_atoms_that_moved_over_1_Å": ["W 2.2", "W 1.0"], "band": [[0.0, 0.0], [0.8, 0.27], [1.4, 0.08], [1.9, -0.14], [2.0, -0.49], [2.0, -1.28], [2.1, -1.39]], "moved_with_spin": false, "rise_in_the_cell's_pressure_from_start_to_top_GPa": -0.45, "estimated_change_at_a_relaxed_volume_eV": {"barrier": -0.02}}, "notes_on_the_results": {"doubts": ["At the end, a host atom lies over 1 Å from its place in the hop of the host's own atom."]}}, {"hop": 4, "cell": 3, "between_sites_of": "W", "barrier_eV": {"r²SCAN": 0.54, "PBEsol": 0.48, "RPBE": 0.49}, "end_over_start_eV": {"r²SCAN": -0.69, "PBEsol": -0.77, "RPBE": -0.67}, "substitution_energy_eV": {"r²SCAN": -0.23, "PBEsol": -0.19, "RPBE": -0.2}, "binding_to_the_vacancy_eV": {"r²SCAN": -0.03, "PBEsol": 0.05, "RPBE": 0.0}, "activation_over_the_host's_own_atom_eV": {"r²SCAN": -0.04, "PBEsol": -0.06, "RPBE": -0.07}, "barrier_of_the_host's_own_atom_eV": {"r²SCAN": 0.61, "PBEsol": 0.49, "RPBE": 0.56}, "vacancy's_formation_energy_with_no_guest_eV": {"r²SCAN": 2.11, "PBEsol": 2.2, "RPBE": 1.99}, "log10_of_the_hop's_rate_per_s": {"100 °C": {"r²SCAN": 5.6, "PBEsol": 6.4, "RPBE": 6.2, "spread": 0.8}, "400 °C": {"r²SCAN": 9.1, "PBEsol": 9.6, "RPBE": 9.5, "spread": 0.5}}, "in_r²SCAN": {"with_no_vacancy": {"distance_from_the_site_Å": 0.1, "neighbours": {"N": {"count": 1, "shortest_Å": 2.23, "mean_Å": 2.23}, "W": {"count": 10, "shortest_Å": 2.61, "mean_Å": 2.93}}, "charge_e": 0.24, "volume_Å³": 16.3, "moment_μB": 0.0}, "at_the_start": {"neighbours": {"N": {"count": 1, "shortest_Å": 2.1, "mean_Å": 2.1}, "W": {"count": 9, "shortest_Å": 2.66, "mean_Å": 2.96}}, "charge_e": 0.37, "volume_Å³": 18.4, "moment_μB": 0.0, "atoms_near": "N 1.69 -0.96 0.79; W 0.14 -2.37 1.20; W -1.81 0.30 1.99; W 0.23 -0.29 -2.74; W 2.49 -0.62 -1.20; W 0.74 2.22 1.84; W 1.67 2.24 -1.08; W 2.77 0.75 1.02; W -1.98 -1.46 -2.20; W -2.91 -1.63 0.29"}, "at_the_top": {"neighbours": {"W": {"count": 10, "shortest_Å": 2.58, "mean_Å": 3.06}}, "charge_e": 0.23, "volume_Å³": 19.3, "moment_μB": 0.0, "atoms_near": "W -1.36 0.18 2.19; W 0.65 -0.38 -2.63; W 0.63 -2.34 1.34; N 2.34 -1.10 1.18; W -1.55 -1.56 -2.04; W 2.75 -0.77 -0.95; W -2.47 -1.75 0.47; W 2.07 2.11 -0.91; W 1.21 2.21 1.96; W 3.23 0.73 1.15; W -1.37 2.96 1.52"}, "moving_most_across_the_top": "the guest", "at_the_end": {"neighbours": {"N": {"count": 1, "shortest_Å": 2.11, "mean_Å": 2.11}, "W": {"count": 12, "shortest_Å": 2.82, "mean_Å": 3.05}}, "charge_e": 0.44, "volume_Å³": 17.6, "moment_μB": 0.0}, "jump_Å": 2.1, "neighbours_left_behind": 5, "other_atoms_that_moved_over_1_Å": [], "band": [[0.0, 0.0], [0.1, 0.18], [0.5, 0.55], [0.9, 0.35], [1.3, 0.14], [1.7, -0.25], [2.0, -0.45], [2.1, -0.54], [2.1, -0.62]], "moved_with_spin": false, "rise_in_the_cell's_pressure_from_start_to_top_GPa": -0.32, "estimated_change_at_a_relaxed_volume_eV": {"barrier": -0.02}}}], "run_times": ["r²SCAN relaxations and elastic bands in our DFT code, for a hop into a vacancy, 7 runs (99 atoms): 25 to 52 s each on one H200.", "searches for lower electronic states, and single points in r²SCAN, PBEsol and RPBE, in our DFT code, 15 runs (99 to 100 atoms): 28 to 94 s each on one H200.", "a search for paths on the learned potential PET-MAD-S 1.6, 4 runs (99 atoms): 173 to 1,122 s each on 4 vCPUs (AMD EPYC, Intel Xeon).", "r²SCAN relaxations in our DFT code, of a guest on the host's site, 4 runs (100 atoms): 88 to 120 s each on 8 vCPUs (AMD EPYC).", "r²SCAN relaxations and elastic bands in our DFT code, for a hop into a vacancy (99 atoms): 34 s on one H100.", "r²SCAN relaxation of an element's crystal in our DFT code, 2 runs (1 atoms): 9 s each on 8 vCPUs (AMD EPYC).", "PBEsol relaxation of an element's crystal in our DFT code, 2 runs (1 atoms): 7 s each on 8 vCPUs (AMD EPYC).", "RPBE relaxation of an element's crystal in our DFT code, 2 runs (1 atoms): 6 to 8 s each on 8 vCPUs (AMD EPYC)."]}